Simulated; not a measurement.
{"formula": "Cs2Ni3S4", "space_group": "Fmmm", "property": "lattice thermal conductivity", "of": {"temperature_K": 600}, "method": {"name": "the phonons' Boltzmann equation with three-phonon, four-phonon and isotope scattering, and wave-like tunnelling between branches, on forces from r²SCAN", "program": "The DFT code, phono3py 4.13 and FourPhonon 1.3, with our own scripts for the force constants", "known_error": "In our test of r²SCAN near 300 K on 44 crystals that are bonded in three dimensions, it lay typically 13% above single crystals' measured values and 50% above polycrystals', and one in ten was off by a factor of 2."}, "notes": ["The crystal is taken as perfectly ordered, and any mixing of its elements on one kind of site, as in a solid solution, would usually lower the conductivity, and greatly if their masses differ widely.", "The conductivity is a mean over directions, for the perfect lattice as it is at 0 K, whether or not that survives to this temperature.", "The force constants were fitted to the forces in 132 randomly displaced supercells, with Born charges found by perturbation theory with r²SCAN.", "The strongest bonds set the cubic forces' share, which says little of a loosely held atom.", "The carriers' medians are weighted by the heat that each mode carries, and that of the free path needn't be the product of the other two. These medians follow whichever modes still carry the heat, so more scattering can raise them.", "The carriers' speed along a direction is only its part that way, and the figures that name no direction are of the mean.", "Branches are counted from the lowest at each wavevector.", "The phonons' mesh has 1,100 wavevectors, and a listed mode's share of the heat is that of all its equivalent wavevectors together. The modes nearest Γ also stand for the longer waves that the mesh misses, so their shares, and those of the lowest frequencies, depend on the mesh. The four-phonon rates are sampled at random, so the lifetime and share of a mode that is scattered mostly that way can be far off.", "Tunnelling between branches is in the conductivity, and is left out of the shares of the heat and of the medians.", "An element's sites are numbered in the order in which the structure lists them.", "Wavevectors q are in the reciprocal axes of the conventional cell.", "The remaining notes are on the crystal's structure and ground state.", "The gap in r²SCAN is typically 20 to 30% too narrow, by our tests."], "caution": "Some of these results are doubtful; see the notes after them.", "values": {"conductivity_W_per_m_K": 1.4, "conductivity_by_axis_W_per_m_K": {"a": 2.0, "b": 1.8, "c": 0.23}, "isotopically_pure_conductivity_W_per_m_K": 1.4, "conductivity_in_100_nm_grains_W_per_m_K": 1.3, "conductivity_by_axis_within_one_100_nm_grain_W_per_m_K": {"a": 1.9, "b": 1.7, "c": 0.21}, "frequency_below_which_heat_is_carried_in_100_nm_grains_cm-1": {"50%": 104, "90%": 182}, "percent_of_heat_by_the_lowest_three_branches_in_100_nm_grains": 39, "lattice_thermal_diffusivity_mm2_per_s": 0.83, "isochoric_heat_capacity_MJ_per_m3_K": 1.65, "heat_carriers": {"median_free_path_nm": 4.8, "median_speed_km_per_s": 2.0, "median_lifetime_ps": 2.6, "percent_of_heat_capacity_that_carries_half_the_heat": 6.0}, "heat_carriers_along_the_best_direction": {"median_speed_km_per_s": 1.7, "median_lifetime_ps": 2.5, "percent_of_heat_capacity_that_carries_half_the_heat": 3.6}, "heat_carriers_along_the_worst_direction": {"median_speed_km_per_s": 0.76, "median_lifetime_ps": 3.9, "percent_of_heat_capacity_that_carries_half_the_heat": 0.74}, "frequency_below_which_heat_is_carried_cm-1": {"50%": 80, "90%": 178}, "percent_of_heat_by_frequency_cm-1": {"0 to 25": 12, "25 to 50": 28, "50 to 75": 10, "75 to 100": 3, "100 to 125": 10, "125 to 150": 12, "150 to 175": 16, "175 to 200": 3, "200 to 225": 4, "over 225": 4}, "percent_of_heat_by_branch": {"1": 12, "2": 14, "3": 16, "4": 3, "5": 2, "6": 2, "7 to 27": 51}, "modes_that_carry_the_most_heat": [{"branch": 3, "at": "q = (1/11, 0, 0)", "equivalent_wavevectors": 2, "frequency_cm-1": 22, "speed_km_per_s": 4.1, "lifetime_ps": 19, "percent_of_heat": 1.6}, {"branch": 3, "at": "q = (1/11, 1/5, 1/5)", "equivalent_wavevectors": 8, "frequency_cm-1": 34, "speed_km_per_s": 3.5, "lifetime_ps": 6.3, "percent_of_heat": 1.4}, {"branch": 3, "at": "q = (0, 1/5, 0)", "equivalent_wavevectors": 2, "frequency_cm-1": 27, "speed_km_per_s": 4.0, "lifetime_ps": 12, "percent_of_heat": 1.3}, {"branch": 3, "at": "q = (0, 1/5, 1/5)", "equivalent_wavevectors": 4, "frequency_cm-1": 27, "speed_km_per_s": 3.8, "lifetime_ps": 8.5, "percent_of_heat": 1.3}, {"branch": 3, "at": "q = (1/11, 0, 1/5)", "equivalent_wavevectors": 4, "frequency_cm-1": 24, "speed_km_per_s": 3.8, "lifetime_ps": 10, "percent_of_heat": 1.2}, {"branch": 3, "at": "q = (1/11, 1/5, 0)", "equivalent_wavevectors": 4, "frequency_cm-1": 34, "speed_km_per_s": 3.7, "lifetime_ps": 7.3, "percent_of_heat": 1.0}, {"branch": 3, "at": "q = (1/11, 1/5, 2/5)", "equivalent_wavevectors": 8, "frequency_cm-1": 35, "speed_km_per_s": 3.1, "lifetime_ps": 4.8, "percent_of_heat": 0.7}, {"branch": 2, "at": "q = (1/11, 1/5, 1/5)", "equivalent_wavevectors": 8, "frequency_cm-1": 20, "speed_km_per_s": 2.2, "lifetime_ps": 8.2, "percent_of_heat": 0.7}], "heat_capacity_weighted_anharmonic_linewidth_percent_of_frequency": 3.1, "cubic_forces_at_classical_thermal_displacements_percent_of_harmonic": 29, "four_phonon_percent_of_heat_carrying_phonons_scattering": 18, "tunnelling_percent_of_conductivity": 9}, "structure": {"cell": {"a": 5.916, "b": 10.046, "c": 14.872}, "sites": [["Cs", "8i", 0, 0, 0.337], ["Ni", "4a", 0, 0, 0], ["Ni", "8e", 0.25, 0.25, 0], ["S", "16m", 0, 0.1676, 0.0953]], "relaxed_in": "r²SCAN", "starting_structure": "a calculated one from the Materials Project"}, "ground_state": {"method": "r²SCAN", "program": "dft", "energy_above_hull_meV_per_atom": 0, "magnetic_order": "none"}, "notes_on_the_results": {"notes": ["The conductivity would be 27% higher without four-phonon scattering, and 7% lower in the relaxation-time approximation.", "Our own correction for the longest sound waves, which phono3py's mesh samples poorly, gives 5% of the conductivity.", "The grains' walls are taken to scatter every phonon. The conductivity in grains includes 0.12 W/(m K) of tunnelling, which was calculated again with the walls' scattering added to the modes' widths. The values by axis within one grain include tunnelling.", "Tunnelling isn't calculated again for the mean values without four-phonon scattering and with one isotope of each element, but is held at 0.12 W/(m K).", "By the fitted force constants, the lowest optical mode at Γ is 57 cm⁻¹, moving the atoms mostly along b, with 99% of its kinetic energy on Cs; and the lowest mode of the waves that double the cell, at the zone-boundary point q = (0, 0, 1), is 3 cm⁻¹, moving the atoms mostly along b, with 50% of its kinetic energy on Cs, 29% on Ni (19% on Ni2) and 21% on S. Under 40 cm⁻¹ the fit can be off by tens of cm⁻¹, and can hide a weak instability. A mode can be low because its atoms are heavy, so these shares needn't show which atom is held most loosely.", "In its harmonic spectrum, by frozen waves, a mode at Γ or on the zone's boundary is too soft, beside the calculation's noise, to be sure of its frequency or that it's real."]}, "run_times": {"this_property": ["Drawing of randomly displaced supercells: 1 s on 4 vCPUs (Intel Xeon).", "r²SCAN single point, 66 runs: from 7 s to 15 s (both of those: 45 atoms, 2×2×2 k-mesh) on 16 vCPUs (AMD EPYC), summing to 11 min.", "r²SCAN single point, 70 runs: from 14 s (27 atoms, 2×2×2 k-mesh) to 41 s (36 atoms, 2×2×2 k-mesh) on 4 vCPUs (AMD EPYC), summing to 29 min.", "r²SCAN DFPT permittivity and Born charges with their ground state (9 atoms, 108 k-points, further k-points of its own for the field's response): 11 s on 16 vCPUs (AMD EPYC).", "phono3py and FourPhonon, phonon Boltzmann transport with three-phonon scattering and randomly sampled four-phonon processes, after a fit of force constants to given forces (9 atoms, 1,100 three-phonon q-points): 5.6 min on 16 vCPUs (AMD EPYC).", "Together these used 6.5 vCPU-hours."]}}